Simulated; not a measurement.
{"subject": "A step of wet etching: the Si–N bond of Si(NH₂)₂(OH)–NH₂, attacked in water by water, with 3 further water molecules", "context": "The cluster is a free molecule that stands for one site of silicon nitride, with no lattice to hold it. The etchant is met in rinses and every aqueous bath. Clusters and etchants are crossed systematically, so this needn't be a workable etch, and one step's rate isn't a film's etch rate.", "cluster_smiles": "N[Si:1](N)(O)[NH2:2]", "etchant_smiles": "[OH2:3]", "numbered_atoms": "1 is the centre, 2 leaves it, and 3 or an atom like it attacks. Protons on N, O, S and halogens are free to move, so the names are of the starting forms.", "total_charge": 0, "method": {"search": "A learned potential (OrbMol-v2), with a correction for the solvent that we fitted to DFT, searched at random for the complexes, intermediates and saddles, with protons passing directly or by way of the other molecules. It kept only paths on which the named etchant breaks the named bond, though a water may bind the centre too, and which leave the cluster's other bonds whole. So an attack by another of the molecules, on another bond or on a capping group may be faster. Most of that search ran on a quicker network that we taught to copy the potential, which then refined the lowest. All structures are closed shells, so no path by way of radicals, or of the solid's own electrons and holes, was searched.", "structures_and_vibrations": "B3LYP-D4 in PySCF, in a C-PCM continuum of water with SMD's radii (but at least 2 Å for metals), then converged the lowest candidates, followed each saddle downhill to both its ends by relaxations in short steps, and gave the vibrations, by differences of its forces. Its basis is def2-SVP on H to F, and def2-TZVP on heavier atoms without the main groups' f functions, with diffuse functions on N, chalcogens and halogens. Every structure, vibration and energy here is from DFT or beyond. ", "energies": "Final energies are single points by PySCF, in the def2-TZVPD basis with density fitting, in SMD's continuum of water at 25 °C, with SMD18's radii for Br and I and at least 2 Å for each metal. Elements past Kr have def2's scalar-relativistic core potentials, and there is no other relativity, no spin–orbit coupling and no counterpoise correction. The second continuum is C-PCM, with 1.2 times the van der Waals radii (1.32 Å for H, and at least 2.4 Å for metals) and no surface tensions. The values in a vacuum are on the same structures. There most ions with two or more negative charges don't bind their last electrons, which only the basis holds in. CCSD(T) is a composite estimate of its basis limit in a vacuum, with ωB97M-V's solvation energy added: Hartree–Fock in quadruple zeta, MP2's correlation extrapolated from triple and quadruple zeta (both by PySCF), and Psi4's DLPNO-CCSD(T) less its local MP2 in triple zeta, with its normal cut-offs, but for a tight one on pairs and looser ones on triples. The bases are jun-cc-pV(n+d)Z for H, B to F and Al to Cl, cc-pwCVnZ for the d block, and aug-cc-pwCVnZ less its highest diffuse shell for the heavier p block, with core potentials from Cu on. The d block's outer cores and the heavier p block's d shells are correlated, and other cores are frozen. On 14 small reactions of ours, the local approximation was 0.014 eV (0.6% of their mean size) from canonical CCSD(T) on average, and at most 0.04 eV (3%), and bound every complex a little too weakly.", "charges_and_bond_orders": "Charges, Wiberg's bond orders (both in intrinsic atomic orbitals) and frontier levels are ωB97M-V's in SMD. Atoms are numbered by their lines in that point's own structure, and angles are in degrees.", "free_energies": "A free energy adds to each method's energy the zero-point and thermal terms of a rigid rotor and harmonic oscillator, with Grimme's free-rotor entropy for soft modes, at 1 mol/L. Each state is the lowest arrangement that was found for it, with no symmetry number or entropy of conformers, so values are for one bond. Changes of conformer and of hydrogen bonds, the moves of protons away from an intermediate's centre or within the reactants' and products' complexes, and a metal's uptake of water are all taken to be fast.", "barriers_and_rates": "The barrier is the largest rise in free energy along the path, from the separate reactants, their complex, or any intermediate that is reached before that rise's top. B3LYP-D4, with estimated thermal terms, judges which minima off the path are so reached. But where such a minimum seemed deep enough to raise the barrier, and its way in lay within about 30 kJ/mol of that top, ωB97M-V at 25 °C settles it for all methods. Every method's barrier is along the path that is lowest by ωB97M-V, which needn't be its own lowest. Rates are Eyring's, with no tunnelling or recrossing. The continuum is that of pure water at 25 °C at every temperature, which is a rough stand-in for a hot or concentrated bath, and its own entropy is counted in the energy. Bringing molecules together costs a gas's entropy here, so a barrier from the separate reactants probably grows too fast with temperature, by roughly 15 kJ/mol in 100 K, and these rates give no reliable activation energy."}, "known_errors": "These calculations missed their check against measurements, in every method. On 31 measured rates of molecules in water, ωB97M-V's barriers are 13 kJ/mol (17%) off on average, which is over a hundredfold in rate. It orders 49 of 53 clearly different pairs of molecules' rates rightly, but its differences are about as far off as the measured ones are large. Against 19 etch rates of Si, Ge and their compounds, each taken as one site's barrier, it's 27 kJ/mol (30%) off, and orders only 16 of 21 clear pairs rightly, so it doesn't predict selectivities. Its 22 activation energies are 30 kJ/mol (51%) too low on average. No molecule tested an oxidation, fluoride's attack on Si, or any bond of Si or Ge but Si–O, and nothing tested HfO₂, ZrO₂, a low-k film or any III–V compound but AlN. For Si–N bonds, ωB97M-V's barriers are 38 kJ/mol (40%) too low on average against six etch rates of silicon nitride, and they wrongly make it faster than silica in dilute HF. In our own tests, three new searches in place of the one, with an earlier and less thorough way of following them up, moved 102 barriers by 4 kJ/mol (6%) on average, 13 of them by over 10, and by at most 26. Converging and vibrating the structures again in a triple-zeta basis on every atom moved 21 smaller cases' barriers by 1.2 kJ/mol (1.4%) on average, and by at most 4. The forces leave out the grid's response. Adding it, on a finer grid, moved 34 structures' free energies by 0.3 kJ/mol on average (0.4% of a typical barrier), and by at most 3.", "separate_reactants": {"about": "The zero of every level is the cluster alone at 1 mol/L, and the etchant together with its waters at 13.8 mol/L, which is pure water's 55.3 shared among such clusters, each in the continuum.", "cluster": {"centre": "Si2", "centre's_charge": 1.79, "centre's_neighbours": [{"atoms": "Si2–N4", "group": "NH₂, which leaves", "length_ang": 1.707, "bond_order": 0.83, "charge": -1.06, "hydrogen_bonds_accepted": 0}, {"atoms": "Si2–N1", "group": "NH₂", "length_ang": 1.719, "bond_order": 0.8, "charge": -1.07, "hydrogen_bonds_accepted": 0, "angle_from_the_leaving_atom": 105}, {"atoms": "Si2–N3", "group": "NH₂", "length_ang": 1.716, "bond_order": 0.8, "charge": -1.06, "hydrogen_bonds_accepted": 0, "angle_from_the_leaving_atom": 106}, {"atoms": "Si2–O5", "group": "OH", "length_ang": 1.669, "bond_order": 0.7, "charge": -0.93, "hydrogen_bonds_accepted": 0, "angle_from_the_leaving_atom": 119}], "highest_filled_eV": -9.306, "lowest_empty_eV": 0.772}, "etchant_with_its_waters": {"molecules": "4 H₂O", "highest_filled_eV": -11.552}}, "mechanism": "associative: the centre takes a new group, and the bond breaks afterwards", "lowest_path_found": [{"point": "the reactants' complex", "molecules": "SiH₇N₃O + 4 H₂O", "free_energy_at_25_C_kJ_per_mol": {"ωB97M-V": 11.2, "PBE0-D3(BJ)": 2.6, "r²SCAN-D4": 3.1, "LC-ωPBE-D3(BJ)": 8.7, "CCSD(T)": 12.1, "ωB97M-V in C-PCM": 15.7}, "energy_without_thermal_terms_by_ωB97M-V_kJ_per_mol": -39.0, "centre": "Si2", "centre's_charge": 1.79, "centre's_neighbours": [{"atoms": "Si2–N5", "group": "NH₂, which leaves", "length_ang": 1.735, "bond_order": 0.76, "charge": -1.02, "hydrogen_bonds_accepted": 1}, {"atoms": "Si2–N1", "group": "NH₂", "length_ang": 1.732, "bond_order": 0.77, "charge": -1.01, "hydrogen_bonds_accepted": 1, "angle_from_the_leaving_atom": 121}, {"atoms": "Si2–N3", "group": "NH₂", "length_ang": 1.702, "bond_order": 0.84, "charge": -1.06, "hydrogen_bonds_accepted": 0, "angle_from_the_leaving_atom": 105}, {"atoms": "Si2–O4", "group": "OH", "length_ang": 1.653, "bond_order": 0.73, "charge": -0.91, "hydrogen_bonds_accepted": 1, "angle_from_the_leaving_atom": 106}]}, {"point": "saddle 1", "what": "Between the two ends of its descents, Si2–O6 forms, H14 moves from O9 to O4 and H17 moves from O6 to O9.", "unstable_mode_per_cm": "956i", "that_mode_mostly_changes": ["O9–H14", "O4–H14"], "free_energy_at_25_C_kJ_per_mol": {"ωB97M-V": 59.4, "PBE0-D3(BJ)": 49.2, "r²SCAN-D4": 39.0, "LC-ωPBE-D3(BJ)": 52.0, "CCSD(T)": 66.7, "ωB97M-V in C-PCM": 70.1}, "energy_without_thermal_terms_by_ωB97M-V_kJ_per_mol": 10.7, "centre": "Si2", "centre's_charge": 1.75, "centre's_neighbours": [{"atoms": "Si2–N5", "group": "NH₃, which leaves", "length_ang": 1.969, "bond_order": 0.44, "charge": -0.76, "hydrogen_bonds_accepted": 0}, {"atoms": "Si2–N1", "group": "NH₂", "length_ang": 1.718, "bond_order": 0.82, "charge": -1.05, "hydrogen_bonds_accepted": 0, "angle_from_the_leaving_atom": 91}, {"atoms": "Si2–N3", "group": "NH₂", "length_ang": 1.751, "bond_order": 0.73, "charge": -1.02, "hydrogen_bonds_accepted": 1, "angle_from_the_leaving_atom": 90}, {"atoms": "Si2–O4", "group": "OH", "length_ang": 1.635, "bond_order": 0.8, "charge": -1.0, "hydrogen_bonds_accepted": 1, "angle_from_the_leaving_atom": 92}, {"atoms": "Si2–O6", "group": "OH₂", "length_ang": 1.983, "bond_order": 0.36, "charge": -0.73, "hydrogen_bonds_accepted": 0, "angle_from_the_leaving_atom": 179}], "other_changing_bonds": [{"atoms": "O4–H14", "length_ang": 1.2, "bond_order": 0.43}, {"atoms": "O6–H17", "length_ang": 1.047, "bond_order": 0.61}, {"atoms": "O9–H14", "length_ang": 1.227, "bond_order": 0.42}, {"atoms": "O9–H17", "length_ang": 1.486, "bond_order": 0.23}]}, {"point": "intermediate 1", "what": "an adduct", "molecules": "SiH₉N₃O₂ + 3 H₂O", "free_energy_at_25_C_kJ_per_mol": {"ωB97M-V": -8.4, "PBE0-D3(BJ)": -9.9, "r²SCAN-D4": -15.9, "LC-ωPBE-D3(BJ)": -10.3, "CCSD(T)": -7.2, "ωB97M-V in C-PCM": -1.5}, "energy_without_thermal_terms_by_ωB97M-V_kJ_per_mol": -72.9, "centre": "Si2", "centre's_charge": 1.76, "centre's_neighbours": [{"atoms": "Si2–N5", "group": "NH₃, which leaves", "length_ang": 2.037, "bond_order": 0.39, "charge": -0.77, "hydrogen_bonds_accepted": 0}, {"atoms": "Si2–N1", "group": "NH₂", "length_ang": 1.724, "bond_order": 0.81, "charge": -1.05, "hydrogen_bonds_accepted": 0, "angle_from_the_leaving_atom": 88}, {"atoms": "Si2–N3", "group": "NH₂", "length_ang": 1.755, "bond_order": 0.73, "charge": -1.01, "hydrogen_bonds_accepted": 1, "angle_from_the_leaving_atom": 88}, {"atoms": "Si2–O4", "group": "OH", "length_ang": 1.705, "bond_order": 0.65, "charge": -0.9, "hydrogen_bonds_accepted": 1, "angle_from_the_leaving_atom": 83}, {"atoms": "Si2–O7", "group": "OH", "length_ang": 1.755, "bond_order": 0.58, "charge": -0.9, "hydrogen_bonds_accepted": 1, "angle_from_the_leaving_atom": 176}]}, {"point": "saddle 2", "what": "Between the two ends of its descents, Si2–N5 breaks.", "unstable_mode_per_cm": "158i", "that_mode_mostly_changes": ["Si2–N5"], "free_energy_at_25_C_kJ_per_mol": {"ωB97M-V": -2.4, "PBE0-D3(BJ)": -1.8, "r²SCAN-D4": -8.4, "LC-ωPBE-D3(BJ)": 0.5, "CCSD(T)": 0.2, "ωB97M-V in C-PCM": 0.1}, "energy_without_thermal_terms_by_ωB97M-V_kJ_per_mol": -59.2, "centre": "Si2", "centre's_charge": 1.79, "centre's_neighbours": [{"atoms": "Si2–N5", "group": "NH₃, which leaves", "length_ang": 2.449, "bond_order": 0.21, "charge": -0.82, "hydrogen_bonds_accepted": 0}, {"atoms": "Si2–N1", "group": "NH₂", "length_ang": 1.712, "bond_order": 0.82, "charge": -1.05, "hydrogen_bonds_accepted": 0, "angle_from_the_leaving_atom": 81}, {"atoms": "Si2–N3", "group": "NH₂", "length_ang": 1.75, "bond_order": 0.73, "charge": -1.01, "hydrogen_bonds_accepted": 1, "angle_from_the_leaving_atom": 82}, {"atoms": "Si2–O4", "group": "OH", "length_ang": 1.681, "bond_order": 0.67, "charge": -0.88, "hydrogen_bonds_accepted": 1, "angle_from_the_leaving_atom": 81}, {"atoms": "Si2–O9", "group": "OH", "length_ang": 1.681, "bond_order": 0.68, "charge": -0.96, "hydrogen_bonds_accepted": 0, "angle_from_the_leaving_atom": 178}]}, {"point": "the products' complex", "molecules": "SiH₈N₂O₃ + NH₃ + 2 H₂O", "free_energy_at_25_C_kJ_per_mol": {"ωB97M-V": -62.4, "PBE0-D3(BJ)": -64.8, "r²SCAN-D4": -78.1, "LC-ωPBE-D3(BJ)": -66.3, "CCSD(T)": -60.7, "ωB97M-V in C-PCM": -48.2}, "energy_without_thermal_terms_by_ωB97M-V_kJ_per_mol": -115.5, "centre": "Si2", "centre's_charge": 1.8, "centre's_neighbours": [{"atoms": "Si2–N5", "group": "NH₃, which leaves", "length_ang": 3.905, "bond_order": 0, "charge": -0.84, "hydrogen_bonds_accepted": 1}, {"atoms": "Si2–N1", "group": "NH₃", "length_ang": 2.002, "bond_order": 0.4, "charge": -0.76, "hydrogen_bonds_accepted": 0}, {"atoms": "Si2–N3", "group": "NH₃", "length_ang": 2.009, "bond_order": 0.4, "charge": -0.76, "hydrogen_bonds_accepted": 0}, {"atoms": "Si2–O4", "group": "OH", "length_ang": 1.66, "bond_order": 0.73, "charge": -0.97, "hydrogen_bonds_accepted": 0}, {"atoms": "Si2–O7", "group": "O", "length_ang": 1.6, "bond_order": 0.92, "charge": -1.1, "hydrogen_bonds_accepted": 2}, {"atoms": "Si2–O9", "group": "OH", "length_ang": 1.686, "bond_order": 0.68, "charge": -0.93, "hydrogen_bonds_accepted": 0}]}], "barrier": {"at_25_C_kJ_per_mol": {"ωB97M-V": 59.4, "PBE0-D3(BJ)": 49.2, "r²SCAN-D4": 39.0, "LC-ωPBE-D3(BJ)": 52.0, "CCSD(T)": 66.7, "ωB97M-V in C-PCM": 70.1}, "range_over_the_methods_kJ_per_mol": 31.1, "that_range_as_percent_of_ωB97M-V's_barrier": 52, "by_ωB97M-V_it_runs": "from the separate reactants to saddle 1", "its_parts_by_ωB97M-V_kJ_per_mol": {"energy_in_a_vacuum": 79.2, "the_continuum": -68.5, "zero_point_energy": 3.9, "thermal_enthalpy": -3.7, "minus_T_times_entropy": 48.6}, "the_same_rise_by_the_structures'_B3LYP-D4_kJ_per_mol": 61.4}, "rates": [{"celsius": 25, "barrier_by_ωB97M-V_kJ_per_mol": 59.4, "log10_of_the_rate_per_second_in_pure_water": {"ωB97M-V": 2.4, "PBE0-D3(BJ)": 4.2, "r²SCAN-D4": 6.0, "LC-ωPBE-D3(BJ)": 3.7, "CCSD(T)": 1.1, "ωB97M-V in C-PCM": 0.5}}, {"celsius": 80, "barrier_by_ωB97M-V_kJ_per_mol": 68.9, "log10_of_the_rate_per_second_in_pure_water": {"ωB97M-V": 2.7, "PBE0-D3(BJ)": 4.2, "r²SCAN-D4": 5.7, "LC-ωPBE-D3(BJ)": 3.8, "CCSD(T)": 1.6, "ωB97M-V in C-PCM": 1.1}}, {"celsius": 160, "barrier_by_ωB97M-V_kJ_per_mol": 83.0, "log10_of_the_rate_per_second_in_pure_water": {"ωB97M-V": 2.9, "PBE0-D3(BJ)": 4.2, "r²SCAN-D4": 5.4, "LC-ωPBE-D3(BJ)": 3.8, "CCSD(T)": 2.1, "ωB97M-V in C-PCM": 1.6}}], "another_path": {"mechanism": "associative: the centre takes a new group, and the bond breaks afterwards", "points": ["the reactants' complex", {"point": "saddle 3", "what": "Between the two ends of its descents, Si2–O6 forms and H14 moves from O8 to O4.", "unstable_mode_per_cm": "810i", "that_mode_mostly_changes": ["O8–H14", "O4–H14"], "free_energy_at_25_C_kJ_per_mol": {"ωB97M-V": 62.3, "PBE0-D3(BJ)": 53.5, "r²SCAN-D4": 43.9, "LC-ωPBE-D3(BJ)": 58.0, "CCSD(T)": 70.8, "ωB97M-V in C-PCM": 71.8}, "energy_without_thermal_terms_by_ωB97M-V_kJ_per_mol": 10.3, "centre": "Si2", "centre's_charge": 1.75, "centre's_neighbours": [{"atoms": "Si2–N5", "group": "NH₃, which leaves", "length_ang": 1.97, "bond_order": 0.43, "charge": -0.77, "hydrogen_bonds_accepted": 0}, {"atoms": "Si2–N1", "group": "NH₂", "length_ang": 1.752, "bond_order": 0.73, "charge": -1.02, "hydrogen_bonds_accepted": 1, "angle_from_the_leaving_atom": 90}, {"atoms": "Si2–N3", "group": "NH₂", "length_ang": 1.721, "bond_order": 0.81, "charge": -1.05, "hydrogen_bonds_accepted": 0, "angle_from_the_leaving_atom": 91}, {"atoms": "Si2–O4", "group": "OH", "length_ang": 1.613, "bond_order": 0.86, "charge": -1.06, "hydrogen_bonds_accepted": 0, "angle_from_the_leaving_atom": 94}, {"atoms": "Si2–O6", "group": "OH₂", "length_ang": 2.039, "bond_order": 0.32, "charge": -0.71, "hydrogen_bonds_accepted": 0, "angle_from_the_leaving_atom": 176}], "other_changing_bonds": [{"atoms": "O4–H14", "length_ang": 1.199, "bond_order": 0.43}, {"atoms": "O8–H14", "length_ang": 1.222, "bond_order": 0.42}]}, {"point": "intermediate 2", "what": "an adduct", "molecules": "SiH₁₀N₃O₂⁺ + OH⁻ + 2 H₂O", "free_energy_at_25_C_kJ_per_mol": {"ωB97M-V": 55.5, "PBE0-D3(BJ)": 50.1, "r²SCAN-D4": 37.9, "LC-ωPBE-D3(BJ)": 52.0, "CCSD(T)": 63.3, "ωB97M-V in C-PCM": 58.1}, "energy_without_thermal_terms_by_ωB97M-V_kJ_per_mol": -3.8, "centre": "Si2", "centre's_charge": 1.75, "centre's_neighbours": [{"atoms": "Si2–N5", "group": "NH₃, which leaves", "length_ang": 1.972, "bond_order": 0.43, "charge": -0.76, "hydrogen_bonds_accepted": 0}, {"atoms": "Si2–N1", "group": "NH₂", "length_ang": 1.726, "bond_order": 0.79, "charge": -1.06, "hydrogen_bonds_accepted": 0, "angle_from_the_leaving_atom": 91}, {"atoms": "Si2–N3", "group": "NH₂", "length_ang": 1.724, "bond_order": 0.8, "charge": -1.06, "hydrogen_bonds_accepted": 0, "angle_from_the_leaving_atom": 91}, {"atoms": "Si2–O4", "group": "OH", "length_ang": 1.659, "bond_order": 0.74, "charge": -0.97, "hydrogen_bonds_accepted": 0, "angle_from_the_leaving_atom": 88}, {"atoms": "Si2–O6", "group": "OH₂", "length_ang": 1.91, "bond_order": 0.41, "charge": -0.72, "hydrogen_bonds_accepted": 0, "angle_from_the_leaving_atom": 178}]}, {"point": "saddle 4", "what": "Between the two ends of its descents, H22 moves from O9 to O8 and H24 moves from O6 to O9.", "unstable_mode_per_cm": "877i", "that_mode_mostly_changes": ["O8–H22", "O9–H22"], "free_energy_at_25_C_kJ_per_mol": {"ωB97M-V": 50.0, "PBE0-D3(BJ)": 42.1, "r²SCAN-D4": 27.8, "LC-ωPBE-D3(BJ)": 44.5, "CCSD(T)": 59.1, "ωB97M-V in C-PCM": 52.7}, "energy_without_thermal_terms_by_ωB97M-V_kJ_per_mol": 0.4, "note": "By ωB97M-V, with the thermal terms, it lies under a neighbouring minimum, and so is no barrier from that side.", "centre": "Si2", "centre's_charge": 1.75, "centre's_neighbours": [{"atoms": "Si2–N5", "group": "NH₃, which leaves", "length_ang": 1.982, "bond_order": 0.42, "charge": -0.76, "hydrogen_bonds_accepted": 0}, {"atoms": "Si2–N1", "group": "NH₂", "length_ang": 1.726, "bond_order": 0.79, "charge": -1.06, "hydrogen_bonds_accepted": 0, "angle_from_the_leaving_atom": 90}, {"atoms": "Si2–N3", "group": "NH₂", "length_ang": 1.723, "bond_order": 0.8, "charge": -1.06, "hydrogen_bonds_accepted": 0, "angle_from_the_leaving_atom": 90}, {"atoms": "Si2–O4", "group": "OH", "length_ang": 1.67, "bond_order": 0.71, "charge": -0.96, "hydrogen_bonds_accepted": 0, "angle_from_the_leaving_atom": 87}, {"atoms": "Si2–O6", "group": "OH₂", "length_ang": 1.877, "bond_order": 0.43, "charge": -0.74, "hydrogen_bonds_accepted": 0, "angle_from_the_leaving_atom": 179}], "other_changing_bonds": [{"atoms": "O6–H24", "length_ang": 1.062, "bond_order": 0.59}, {"atoms": "O8–H22", "length_ang": 1.252, "bond_order": 0.4}, {"atoms": "O9–H22", "length_ang": 1.178, "bond_order": 0.46}, {"atoms": "O9–H24", "length_ang": 1.447, "bond_order": 0.25}]}, "intermediate 1", "saddle 2", "the products' complex"], "barrier_at_25_C_kJ_per_mol": {"ωB97M-V": 62.3, "PBE0-D3(BJ)": 53.5, "r²SCAN-D4": 43.9, "LC-ωPBE-D3(BJ)": 58.0, "CCSD(T)": 70.8, "ωB97M-V in C-PCM": 71.8}}, "a_third_path": {"mechanism": "associative: the centre takes a new group, and the bond breaks afterwards", "points": ["the reactants' complex", {"point": "saddle 5", "what": "Between the two ends of its descents, Si2–O6 forms.", "unstable_mode_per_cm": "121i", "that_mode_mostly_changes": ["Si2–O6"], "free_energy_at_25_C_kJ_per_mol": {"ωB97M-V": 55.5, "PBE0-D3(BJ)": 55.7, "r²SCAN-D4": 48.8, "LC-ωPBE-D3(BJ)": 55.3, "CCSD(T)": 60.3, "ωB97M-V in C-PCM": 65.7}, "energy_without_thermal_terms_by_ωB97M-V_kJ_per_mol": 13.7, "centre": "Si2", "centre's_charge": 1.73, "centre's_neighbours": [{"atoms": "Si2–N5", "group": "NH₂, which leaves", "length_ang": 1.729, "bond_order": 0.79, "charge": -1.06, "hydrogen_bonds_accepted": 0}, {"atoms": "Si2–N1", "group": "NH₃", "length_ang": 1.938, "bond_order": 0.46, "charge": -0.77, "hydrogen_bonds_accepted": 0, "angle_from_the_leaving_atom": 93}, {"atoms": "Si2–N3", "group": "NH₂", "length_ang": 1.732, "bond_order": 0.79, "charge": -1.05, "hydrogen_bonds_accepted": 0, "angle_from_the_leaving_atom": 116}, {"atoms": "Si2–O4", "group": "O", "length_ang": 1.599, "bond_order": 0.93, "charge": -1.09, "hydrogen_bonds_accepted": 2, "angle_from_the_leaving_atom": 121}, {"atoms": "Si2–O6", "group": "OH₂", "length_ang": 2.296, "bond_order": 0.21, "charge": -0.75, "hydrogen_bonds_accepted": 0, "angle_from_the_leaving_atom": 82}]}, {"point": "intermediate 3", "what": "an adduct", "molecules": "SiH₉N₃O₂ + 3 H₂O", "free_energy_at_25_C_kJ_per_mol": {"ωB97M-V": 53.4, "PBE0-D3(BJ)": 50.6, "r²SCAN-D4": 43.1, "LC-ωPBE-D3(BJ)": 51.8, "CCSD(T)": 59.3, "ωB97M-V in C-PCM": 62.2}, "energy_without_thermal_terms_by_ωB97M-V_kJ_per_mol": 4.5, "note": "It's the same molecule as intermediate 4, but for its conformer and any protons away from the centre, with a like group named as the one that leaves. So no saddle need be crossed between them.", "centre": "Si2", "centre's_charge": 1.73, "centre's_neighbours": [{"atoms": "Si2–N5", "group": "NH₂, which leaves", "length_ang": 1.731, "bond_order": 0.79, "charge": -1.06, "hydrogen_bonds_accepted": 0}, {"atoms": "Si2–N1", "group": "NH₃", "length_ang": 1.961, "bond_order": 0.43, "charge": -0.77, "hydrogen_bonds_accepted": 0, "angle_from_the_leaving_atom": 92}, {"atoms": "Si2–N3", "group": "NH₂", "length_ang": 1.734, "bond_order": 0.79, "charge": -1.05, "hydrogen_bonds_accepted": 0, "angle_from_the_leaving_atom": 118}, {"atoms": "Si2–O4", "group": "O", "length_ang": 1.602, "bond_order": 0.91, "charge": -1.08, "hydrogen_bonds_accepted": 2, "angle_from_the_leaving_atom": 121}, {"atoms": "Si2–O6", "group": "OH₂", "length_ang": 2.152, "bond_order": 0.26, "charge": -0.72, "hydrogen_bonds_accepted": 0, "angle_from_the_leaving_atom": 83}], "imaginary_modes_counted_as_real_per_cm": ["12i"]}, {"point": "intermediate 4", "what": "an adduct", "molecules": "SiH₉N₃O₂ + 3 H₂O", "free_energy_at_25_C_kJ_per_mol": {"ωB97M-V": 52.9, "PBE0-D3(BJ)": 50.3, "r²SCAN-D4": 42.7, "LC-ωPBE-D3(BJ)": 51.6, "CCSD(T)": 58.8, "ωB97M-V in C-PCM": 61.4}, "energy_without_thermal_terms_by_ωB97M-V_kJ_per_mol": 5.7, "note": "It's the same molecule as intermediate 3, but for its conformer and any protons away from the centre, with a like group named as the one that leaves. So no saddle need be crossed between them.", "centre": "Si2", "centre's_charge": 1.73, "centre's_neighbours": [{"atoms": "Si2–N5", "group": "NH₃, which leaves", "length_ang": 1.957, "bond_order": 0.44, "charge": -0.77, "hydrogen_bonds_accepted": 0}, {"atoms": "Si2–N1", "group": "NH₂", "length_ang": 1.732, "bond_order": 0.79, "charge": -1.06, "hydrogen_bonds_accepted": 0, "angle_from_the_leaving_atom": 92}, {"atoms": "Si2–N3", "group": "NH₂", "length_ang": 1.733, "bond_order": 0.78, "charge": -1.06, "hydrogen_bonds_accepted": 0, "angle_from_the_leaving_atom": 92}, {"atoms": "Si2–O4", "group": "O", "length_ang": 1.601, "bond_order": 0.91, "charge": -1.08, "hydrogen_bonds_accepted": 2, "angle_from_the_leaving_atom": 97}, {"atoms": "Si2–O6", "group": "OH₂", "length_ang": 2.164, "bond_order": 0.25, "charge": -0.72, "hydrogen_bonds_accepted": 0, "angle_from_the_leaving_atom": 174}]}, {"point": "saddle 6", "what": "Between the two ends of its descents, H20 moves from O7 to O4 and H24 moves from O9 to O7.", "unstable_mode_per_cm": "924i", "that_mode_mostly_changes": ["O4–H20", "O7–H20"], "free_energy_at_25_C_kJ_per_mol": {"ωB97M-V": 62.9, "PBE0-D3(BJ)": 52.9, "r²SCAN-D4": 43.0, "LC-ωPBE-D3(BJ)": 56.8, "CCSD(T)": 71.0, "ωB97M-V in C-PCM": 72.7}, "energy_without_thermal_terms_by_ωB97M-V_kJ_per_mol": 11.0, "centre": "Si2", "centre's_charge": 1.75, "centre's_neighbours": [{"atoms": "Si2–N5", "group": "NH₃, which leaves", "length_ang": 1.988, "bond_order": 0.42, "charge": -0.76, "hydrogen_bonds_accepted": 0}, {"atoms": "Si2–N1", "group": "NH₂", "length_ang": 1.724, "bond_order": 0.8, "charge": -1.05, "hydrogen_bonds_accepted": 0, "angle_from_the_leaving_atom": 90}, {"atoms": "Si2–N3", "group": "NH₂", "length_ang": 1.764, "bond_order": 0.7, "charge": -1.01, "hydrogen_bonds_accepted": 1, "angle_from_the_leaving_atom": 90}, {"atoms": "Si2–O4", "group": "O", "length_ang": 1.624, "bond_order": 0.86, "charge": -1.07, "hydrogen_bonds_accepted": 1, "angle_from_the_leaving_atom": 92}, {"atoms": "Si2–O9", "group": "OH₂", "length_ang": 1.949, "bond_order": 0.38, "charge": -0.73, "hydrogen_bonds_accepted": 0, "angle_from_the_leaving_atom": 177}], "other_changing_bonds": [{"atoms": "O4–H20", "length_ang": 1.225, "bond_order": 0.41}, {"atoms": "O7–H20", "length_ang": 1.204, "bond_order": 0.44}, {"atoms": "O7–H24", "length_ang": 1.614, "bond_order": 0.16}]}, "intermediate 1", "saddle 2", "the products' complex"], "barrier_at_25_C_kJ_per_mol": {"ωB97M-V": 62.9, "PBE0-D3(BJ)": 55.7, "r²SCAN-D4": 48.8, "LC-ωPBE-D3(BJ)": 56.8, "CCSD(T)": 71.0, "ωB97M-V in C-PCM": 72.7}}, "net_reaction": {"about": "That bond's reaction with the neutral reagent, between separate molecules in the continuum with no explicit water, each at 1 mol/L but for water, which is pure. Against eight measured equilibria, ωB97M-V's net reactions are 28 kJ/mol (109%) too favourable for the four in which HF replaces a borate's OH, and 6 (47%) off on average for the rest.", "smiles": "N[Si](N)(N)O + O >> N + N[Si](N)(O)O", "free_energy_at_25_C_kJ_per_mol": {"ωB97M-V": -50.6, "PBE0-D3(BJ)": -48.2, "r²SCAN-D4": -52.9, "LC-ωPBE-D3(BJ)": -48.1, "CCSD(T)": -50.1, "ωB97M-V in C-PCM": -55.1}, "energy_without_thermal_terms_by_ωB97M-V_kJ_per_mol": -40.5}, "starts_in_the_search": 8733, "series": ["Si–NH₂, with NH₂ or OH on the centre, in which what changes is the number of OH groups on the centre", "Si(NH₂)₂(OH)–NH₂ with each etchant"], "structures_ang": {"the separate cluster": ["N 0.001 1.604 -0.238", "Si 0.127 -0.075 0.105", "N -1.036 -0.932 1.031", "N 0.137 -0.829 -1.426", "O 1.470 -0.211 1.086", "H -0.708 1.931 -0.892", "H 0.132 2.283 0.509", "H -1.070 -0.804 2.040", "H -1.974 -1.060 0.658", "H 0.073 -1.840 -1.516", "H 0.624 -0.414 -2.216", "H 2.225 0.349 0.857"], "the reactants' complex": ["N 0.865 -0.002 -2.008", "Si 0.673 0.176 -0.296", "N 0.050 1.743 -0.064", "O -0.270 -1.128 0.085", "N 2.048 0.092 0.758", "O -0.810 -1.468 2.713", "O -2.711 -1.202 -1.346", "O -1.600 0.529 -3.283", "O 1.153 0.301 3.418", "H 1.083 -0.942 -2.343", "H -0.704 0.355 -2.882", "H -0.677 2.115 -0.670", "H -2.450 -0.616 -2.090", "H 0.841 1.205 3.574", "H 2.759 0.815 0.632", "H 2.517 -0.813 0.821", "H 1.505 0.655 -2.454", "H -1.691 -1.133 2.938", "H -1.895 -1.241 -0.802", "H 0.019 2.169 0.859", "H -1.548 0.167 -4.180", "H -0.489 -1.275 1.044", "H 1.506 0.304 2.484", "H -0.176 -0.806 3.089"], "saddle 1": ["N -0.652 0.098 -2.501", "Si -0.071 0.101 -0.884", "N 1.630 0.321 -0.533", "O -1.069 -0.015 0.405", "N 0.191 -1.850 -0.936", "O -0.347 2.065 -0.866", "O -0.526 -1.643 2.430", "O 2.083 -0.561 2.154", "O -1.457 2.169 1.358", "H -1.094 0.916 -2.907", "H -0.887 -0.752 -3.005", "H 0.606 -2.191 -0.064", "H 2.014 1.263 -0.593", "H -1.342 1.017 0.953", "H -0.705 -2.338 -1.036", "H 0.792 -2.179 -1.699", "H -0.785 2.342 0.044", "H 0.373 2.675 -1.086", "H -0.785 -1.038 1.674", "H 1.220 -0.972 2.377", "H -1.022 -1.317 3.196", "H 2.278 -0.312 -1.002", "H -2.389 2.420 1.285", "H 1.942 -0.218 1.235"], "intermediate 1": ["N 0.238 -1.956 1.914", "Si 0.089 -0.707 0.736", "N 1.099 0.726 0.651", "O -1.332 -0.676 -0.206", "N -1.081 0.303 2.062", "O -2.212 1.847 -1.055", "O 1.061 -1.507 -0.486", "O 0.503 2.140 -1.714", "O 1.007 -0.351 -2.961", "H 0.920 -2.701 1.806", "H -0.114 -1.903 2.865", "H -1.423 1.183 1.663", "H 1.090 1.378 1.434", "H -1.213 -1.096 -1.070", "H -1.913 -0.238 2.316", "H -0.602 0.538 2.936", "H -2.047 0.944 -0.705", "H -1.316 2.098 -1.376", "H 0.849 -2.441 -0.621", "H 1.075 -0.796 -2.076", "H 2.069 0.545 0.396", "H 0.700 1.727 -0.829", "H 0.667 1.387 -2.322", "H 1.886 -0.443 -3.359"], "saddle 2": ["N 2.568 0.934 0.047", "Si 1.006 0.242 -0.060", "N 0.408 -0.596 -1.475", "O -0.234 0.980 0.804", "N 0.663 2.190 -1.504", "O -1.536 -0.062 2.967", "O -2.138 -1.562 -0.890", "O -1.133 -2.444 1.560", "O 1.273 -1.066 0.961", "H 3.312 0.392 0.480", "H 2.931 1.637 -0.586", "H 0.867 -1.495 -1.627", "H 0.379 -0.101 -2.364", "H -1.090 0.380 2.204", "H 0.843 3.074 -1.021", "H -0.279 2.261 -1.898", "H -2.443 0.280 2.961", "H -0.644 1.767 0.423", "H -2.334 -2.248 -1.545", "H -1.246 -1.191 -1.160", "H -1.391 -1.700 2.149", "H -1.567 -2.227 0.702", "H 1.305 2.161 -2.301", "H 0.482 -1.608 1.173"], "the products' complex": ["N 1.014 0.423 1.527", "Si 0.758 0.217 -0.447", "N 0.687 -0.094 -2.430", "O 0.350 -1.383 -0.282", "N -0.167 -2.549 2.149", "O -1.798 2.036 -2.556", "O -0.342 1.379 -0.499", "O -2.202 1.423 1.340", "O 2.402 0.571 -0.550", "H 1.684 -0.233 1.940", "H 1.358 1.365 1.733", "H 1.314 -0.835 -2.758", "H -0.260 -0.374 -2.699", "H 0.183 -1.773 0.629", "H -0.904 -2.071 2.674", "H -1.232 1.779 -1.755", "H 0.132 0.321 2.036", "H 0.903 0.747 -2.975", "H 2.804 0.600 -1.429", "H -2.563 2.496 -2.183", "H 0.640 -2.612 2.775", "H -1.485 1.397 0.626", "H -0.493 -3.508 2.002", "H -2.784 0.678 1.132"], "saddle 3": ["N -0.129 -0.666 1.466", "Si -0.862 0.463 0.345", "N -1.759 1.818 0.912", "O -0.525 0.275 -1.221", "N -2.490 -0.643 0.279", "O 0.782 1.651 0.560", "O 1.077 -2.735 -0.112", "O 1.445 -0.857 -2.058", "O 2.916 0.782 -0.683", "H 0.657 -0.335 2.022", "H -0.758 -1.182 2.081", "H -1.368 2.755 0.896", "H -2.774 1.840 0.894", "H 0.440 -0.288 -1.657", "H -2.265 -1.599 -0.011", "H -3.148 -0.281 -0.418", "H -3.004 -0.713 1.164", "H 1.627 1.339 0.098", "H 0.649 -2.067 0.482", "H 1.269 -2.198 -0.918", "H 1.429 -0.882 -3.025", "H 2.448 0.147 -1.320", "H 3.311 1.470 -1.239", "H 1.034 1.906 1.462"], "intermediate 2": ["N -0.881 -0.951 1.826", "Si -0.929 0.161 0.507", "N -1.159 1.864 0.650", "O -0.753 -0.463 -1.021", "N -2.873 -0.112 0.309", "O 0.943 0.447 0.750", "O 2.385 -1.664 0.166", "O 1.652 -0.710 -2.084", "O 1.986 1.695 -1.302", "H -0.105 -0.951 2.481", "H -1.726 -1.303 2.267", "H -0.435 2.464 1.036", "H -2.077 2.287 0.749", "H 0.158 -0.564 -1.441", "H -3.418 0.177 1.127", "H -3.095 -1.097 0.136", "H -3.243 0.407 -0.493", "H 1.489 -0.402 0.677", "H 1.936 -2.504 0.342", "H 2.156 -1.421 -0.805", "H 1.763 -1.079 -2.970", "H 1.945 0.772 -1.753", "H 2.927 1.900 -1.199", "H 1.354 1.049 0.048"], "saddle 4": ["N -0.850 -0.949 1.882", "Si -0.917 0.147 0.550", "N -1.187 1.842 0.710", "O -0.790 -0.514 -0.978", "N -2.871 -0.153 0.402", "O 0.927 0.444 0.736", "O 2.394 -1.715 0.119", "O 1.674 -0.560 -2.129", "O 1.939 1.655 -1.202", "H -0.061 -0.942 2.522", "H -1.685 -1.302 2.341", "H -0.419 2.506 0.727", "H -2.059 2.291 0.448", "H 0.096 -0.550 -1.424", "H -3.397 0.161 1.224", "H -3.088 -1.145 0.271", "H -3.267 0.334 -0.408", "H 1.462 -0.398 0.687", "H 1.927 -2.556 0.237", "H 2.200 -1.433 -0.825", "H 1.854 -0.681 -3.071", "H 1.886 0.615 -1.753", "H 2.873 1.854 -1.044", "H 1.363 1.049 -0.021"], "saddle 5": ["N 0.687 0.004 -2.417", "Si 0.250 0.010 -0.529", "N 0.391 1.732 -0.400", "O -1.194 -0.672 -0.615", "N 1.649 -0.910 -0.101", "O -0.014 0.076 1.751", "O -2.763 -0.042 1.337", "O 1.226 2.186 3.001", "O -1.519 -2.762 -2.155", "H 0.663 -0.947 -2.800", "H 0.005 0.544 -2.960", "H 0.030 2.197 0.428", "H 0.172 2.290 -1.223", "H -1.387 -1.971 -1.540", "H 1.673 -1.354 0.813", "H 2.075 -1.517 -0.798", "H 1.612 0.391 -2.632", "H -0.983 0.143 1.892", "H -2.228 -0.339 0.522", "H -3.160 -0.849 1.696", "H 1.864 2.564 2.375", "H 1.761 1.925 3.767", "H -1.212 -3.526 -1.645", "H 0.404 0.829 2.233"], "intermediate 3": ["N 1.282 0.265 -2.048", "Si 0.794 0.123 -0.154", "N 0.693 1.848 -0.002", "O -0.536 -0.747 -0.354", "N 2.303 -0.634 0.233", "O 0.509 0.075 1.979", "O -1.945 0.940 2.590", "O -2.853 0.202 0.173", "O -0.516 -2.735 -2.046", "H 1.393 -0.663 -2.470", "H 0.545 0.732 -2.585", "H 0.245 2.257 0.813", "H 0.484 2.406 -0.827", "H -0.514 -1.980 -1.370", "H 2.383 -1.165 1.096", "H 2.846 -1.078 -0.503", "H 2.151 0.779 -2.225", "H -0.400 0.387 2.260", "H -2.390 0.704 1.729", "H -2.398 0.413 3.267", "H -1.925 -0.159 -0.084", "H -3.019 0.946 -0.425", "H -0.272 -3.523 -1.539", "H 1.140 0.607 2.490"], "intermediate 4": ["N -0.506 1.800 0.494", "Si -0.475 0.074 0.632", "N -0.675 -0.674 2.181", "O 0.040 -0.772 -0.626", "N -2.388 -0.054 0.240", "O 1.580 0.308 1.268", "O 3.094 1.206 -0.751", "O 1.272 0.385 -2.551", "O -1.303 -2.902 -1.320", "H 0.258 2.362 0.857", "H -1.386 2.301 0.592", "H 0.136 -1.078 2.643", "H -1.498 -1.244 2.362", "H 1.593 -0.314 -3.140", "H -2.675 -1.033 0.138", "H -2.606 0.398 -0.654", "H -3.003 0.367 0.944", "H 2.169 0.670 0.545", "H 3.143 2.174 -0.774", "H 2.489 0.956 -1.502", "H 0.754 -0.097 -1.806", "H -0.966 -3.628 -0.775", "H -0.766 -2.092 -1.035", "H 1.721 0.885 2.036"], "saddle 6": ["N -1.768 0.057 -0.531", "Si -0.210 0.779 -0.381", "N 0.637 0.537 1.147", "O 0.535 1.601 -1.567", "N -1.057 2.426 0.340", "O -0.531 -1.514 2.568", "O 2.299 0.244 -2.519", "O 0.827 -2.932 0.665", "O 0.543 -0.896 -1.034", "H -2.633 0.583 -0.452", "H -1.897 -0.797 -1.064", "H 1.550 0.089 1.064", "H 0.751 1.354 1.745", "H -1.603 2.287 1.196", "H -0.353 3.141 0.547", "H -1.690 2.844 -0.350", "H -0.183 -0.700 2.088", "H -1.485 -1.516 2.396", "H 2.139 0.090 -3.461", "H 1.442 0.991 -2.120", "H 0.282 -2.565 1.408", "H 0.358 -3.726 0.368", "H 0.702 -1.677 -0.431", "H 1.346 -0.701 -1.623"]}, "run_times": ["search by a learned potential (OrbMol-v2) plus a model of solvation (24 atoms): 721 s on 32 vCPUs (AMD EPYC).", "convergence of saddles, with the descents to their ends, by B3LYP-D4 in C-PCM water, in PySCF, 7 runs (24 atoms): 364 to 766 s each on 8 vCPUs (AMD EPYC, Intel Xeon).", "relaxation of the lowest candidates by B3LYP-D4 in C-PCM water, in PySCF, 7 runs (24 atoms): 30 to 289 s each on 8 vCPUs (AMD EPYC).", "vibrations by B3LYP-D4 in C-PCM water, in PySCF, 12 runs (24 atoms): 364 to 606 s each on 16 vCPUs (AMD EPYC, Intel Xeon).", "def2-TZVPD single points in PySCF, in four functionals in SMD water, and in ωB97M-V also in C-PCM and a vacuum, 17 runs (3 to 24 atoms): 14 to 826 s each on 4 vCPUs (AMD EPYC, Intel Xeon).", "search by a learned potential (OrbMol-v2) plus a model of solvation, 4 runs (11 to 12 atoms): 59 to 287 s each on 16 vCPUs (AMD EPYC, Intel Xeon).", "relaxation of the lowest candidates by B3LYP-D4 in C-PCM water, in PySCF, 5 runs (3 to 12 atoms): 17 to 146 s each on 4 vCPUs (AMD EPYC, Intel Xeon).", "vibrations by B3LYP-D4 in C-PCM water, in PySCF, 5 runs (3 to 12 atoms): 7 to 235 s each on 4 vCPUs (AMD EPYC, Intel Xeon).", "search by a learned potential (OrbMol-v2) plus a model of solvation, 2 runs (3 to 4 atoms): 10 to 14 s each on 4 vCPUs (AMD EPYC)."]}